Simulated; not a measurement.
{"formula": "ZrTi3Sb2P2", "space_group": "P3m1", "property": "orbital make-up of the electronic states", "method": {"name": "r²SCAN, with Löwdin's projections of the states", "program": "our DFT code", "known_error": "In our tests on 61 crystals, our DFT code and VASP agreed within 0.05 eV on a centre and 1 point on a share nine times in ten, but another choice of orbitals often changes a share by 10 to 60% of itself, and typically moves a centre by 0.1 eV, or by 0.3 for an early metal's d and 0.7 for a metal's p."}, "notes": ["Our DFT code projects the states on free atoms' orbitals, made orthogonal by Löwdin's method, and our own script averages over energy, so counts and shares are approximate.", "A shell's centre is the mean energy of the middle 80% of its filled states, over all its element's atoms, and its marks are the means around their 10% and 90% points. Its count includes its share of the bonds, so a formally empty shell has one too.", "Energies are from the Fermi level, and states are counted down to −17 eV. A shell may have gaps between its marks, so its centre is a mean and needn't be a level. Weight in a distant band can pull a mark far out, and the centre too.", "Densities of states are of both spins, and are converged to about 5%, except beside narrow peaks and in dips. Those at the Fermi level are averaged over about 0.1 eV, so beside a steep edge they take in its tail.", "The rest of the states lies in shells that aren't named, such as most elements' outer s, or in no orbital, as between the atoms. Most metals' empty p shells aren't projected on, so their neighbours' counts and shares take in part of that weight.", "These states are calculated without spin–orbit coupling, which would split Sb 5p."], "structure": {"cell": {"a": 3.693, "c": 12.753}, "sites": [["Zr", "1a", 0, 0, 0], ["Ti", "1a", 0, 0, 0.3041], ["Ti", "1b", "1/3", "2/3", 0.4995], ["Ti", "1b", "1/3", "2/3", 0.7904], ["Sb", "1a", 0, 0, 0.6449], ["Sb", "1b", "1/3", "2/3", 0.1601], ["P", "1c", "2/3", "1/3", 0.4019], ["P", "1c", "2/3", "1/3", 0.8859]], "relaxed_in": "r²SCAN", "starting_structure": "a calculated one from the Open Quantum Materials Database"}, "values": {"filled_shells": {"Zr 4d": {"electrons_per_atom": 3.2, "centre_eV": -2.75, "lower_mark_eV": null, "upper_mark_eV": -0.5}, "Ti 3d": {"electrons_per_atom": 3.0, "centre_eV": -2.21, "lower_mark_eV": -5.9, "upper_mark_eV": -0.4}, "Sb 5s": {"electrons_per_atom": 1.6, "centre_eV": -9.68, "lower_mark_eV": -10.7, "upper_mark_eV": -7.3}, "Sb 5p": {"electrons_per_atom": 3.7, "centre_eV": -2.98, "lower_mark_eV": -5.2, "upper_mark_eV": -1.1}, "P 3p": {"electrons_per_atom": 3.8, "centre_eV": -4.03, "lower_mark_eV": -5.5, "upper_mark_eV": -2.7}}, "states_at_the_fermi_level_per_eV_per_atom": 0.32, "mean_states_per_eV_per_atom_in_ranges_from_the_fermi_level": {"−1.5 to 0 eV": 0.52, "−0.3 to 0 eV": 0.39, "0 to 0.3 eV": 0.3, "0 to 1.5 eV": 0.73}, "shares_at_the_fermi_level_percent": {"Ti 3d": 71, "Zr 4d": 18, "Sb 5p": 4, "P 3p": 2, "Sb 5s": 1, "the rest": 5}, "states_at_the_fermi_level_per_eV_per_atom_of_its_element": {"Zr 4d": 0.45, "Ti 3d": 0.61, "Sb 5s": 0.007, "Sb 5p": 0.049, "P 3p": 0.024}}, "ground_state": {"method": "r²SCAN", "program": "our DFT code", "energy_above_hull_meV_per_atom": 9, "magnetic_order": "none"}, "notes_on_the_results": {"notes": ["Part of Zr 4d lies far down, among the s bands, which pull its lower mark down to −7.5 eV, so that isn't given as a value.", "Within 1.5 eV of the Fermi level the density of states, per eV and atom and averaged over about 0.1 eV, is highest (1.70) at the upper end of that range. Within 1.5 eV of the Fermi level it is lowest (0.30) at +0.10 eV."]}, "run_times": {"this_property": ["Our DFT code, r²SCAN single point with density of states (8 atoms, 363 k-points, 2,646-point k-mesh for the density of states): 24 s on 16 vCPUs (AMD EPYC)."]}}